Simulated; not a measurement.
{"formula": "MgRu2P2", "space_group": "I4/mmm", "property": "Mössbauer parameters", "of": {"nucleus": "99Ru"}, "method": {"name": "r²SCAN", "program": "dft", "known_error": "In our tests its isomer shifts missed 11 measured ones by 0.06 mm/s on average, of a range of 1.9."}, "notes": ["The parameters are for atoms at rest. Velocities are for the γ ray of 89.4 keV. The coupling is eQVzz, for the excited level's tabulated quadrupole moment Q of +231 mb (Stone, IAEA, INDC(NDS)-0833, 2021).", "The isomer shift is against Ru metal, from the density at the nucleus by a straight line that is fitted to the measured shifts of 11 sites. Four of those are complex ions, which we calculated in salts of our own choice. We haven't compared this nucleus's calculated couplings with measured ones."], "structure": {"cell": {"a": 4.05, "c": 9.011}, "sites": [["Mg", "2a", 0, 0, 0], ["Ru", "4d", 0, 0.5, 0.25], ["P", "4e", 0, 0, 0.3749]], "relaxed_in": "r²SCAN", "starting_structure": "a calculated one from the Alexandria database"}, "values": {"sites": {"Ru": {"isomer_shift_mm_per_s": -0.42, "quadrupole_coupling_mm_per_s": -0.01, "Vzz_1e21_V_per_m2": -0.089, "asymmetry": 0, "Vzz_axis": "along c"}}}, "ground_state": {"method": "r²SCAN", "program": "dft", "energy_above_hull_meV_per_atom": 0, "magnetic_order": "none"}, "notes_on_the_results": {"notes": ["By Löwdin's projections, Ru's d orbitals hold 7.67 electrons, and dxy + dx²−y² − (dxz + dyz)/2 − dz² is −0.30, with z along the axis of Vzz. These counts move charge from anions to cations, so they compare only between sites with like neighbours, and to about 0.03 electron. A positive imbalance makes Vzz more positive, but uneven p orbitals, which aren't counted, often outweigh it."]}, "run_times": {"this_property": ["r²SCAN single point with electric field gradients, 2 runs (5 atoms): 13 s (3,087 k-points) and 24 s (5,488 k-points) on 4 vCPUs (AMD EPYC).", "r²SCAN single point (5 atoms, 1,152 k-points): 10 s on 4 vCPUs (AMD EPYC).", "Together these used 3.1 vCPU-minutes."]}}